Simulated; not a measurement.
{"formula": "RbLiTeS3", "space_group": "Cmcm", "property": "refractive index and optical absorption", "method": {"name": "r²SCAN+rVV10 by independent particles, moved to HSE06's gap, without excitons, local fields, phonons or spin–orbit coupling", "program": "dft", "known_error": "In our tests on 54 crystals with direct gaps over 1.2 eV, it missed the refractive index measured below the gap by 3% on average, while Abbe numbers were about a quarter too high, and absorption near the edge was often only half the measured."}, "notes": ["If p, d or f levels of Te form a band edge, spin–orbit coupling mixes them, which can shrink the spread between polarisations.", "Coordinates of k are in the reciprocal axes of the conventional cell."], "caution": "Some of these results are doubtful; see the notes after them.", "structure": {"cell": {"a": 3.93, "b": 14.301, "c": 10.282}, "sites": [["Rb", "4c", 0, 0.2614, 0.25], ["Li", "4c", 0, 0.5417, 0.25], ["Te", "4a", 0, 0, 0], ["S", "4c", 0, 0.9475, 0.25], ["S", "8f", 0, 0.3762, 0.5465]], "relaxed_in": "r²SCAN+rVV10", "starting_structure": "a calculated one from the Alexandria database"}, "values": {"refractive_index_at_long_wavelengths": 4.18, "electronic_permittivity": 17.5, "refractive_index_at_589_nm": 3.57, "refractive_index_at_589_nm_by_polarisation": {"along a": 4.19, "along b": 3.18, "along c": 3.27}, "birefringence_at_long_wavelengths": 3.085, "birefringence_at_589_nm": 1.002, "abbe_number": null, "onset_of_direct_absorption_at_1_per_μm_eV": 0.59, "onset_above_band_gap_eV": 0.27, "onset_of_direct_absorption_at_10_per_μm_eV": 0.68, "direct_absorption_at_589_nm_per_μm": 7.0, "efficiency_of_an_ideal_solar_cell_0.5_μm_thick_by_direct_absorption_percent": 5.0}, "ground_state": {"method": "r²SCAN+rVV10", "program": "dft", "energy_above_hull_meV_per_atom": 55, "magnetic_order": "none"}, "notes_on_the_results": {"notes": ["Every transition is moved up by 0.18 eV, which makes the least direct gap 0.59 eV, as in HSE06. The band gap in HSE06 is 0.31 eV, and without phonons nothing is absorbed between the two.", "The transition across r²SCAN+rVV10's least direct gap, at a point near k = (0.3, 0, 0), is allowed: its Kane energy 2|p|²/m is 2.10 eV, as a mean over polarisations (0.00 along a, 0.00 along b and 6.3 along c).", "Some polarisation reaches 1 per μm at 0.59 eV, and at 1.80 eV all of them do, a spread of 1.21 eV. By axis, it is first reached at 1.80 eV along a, 1.52 eV along b and 0.59 eV along c.", "Up to 8 eV, the mean ε₂, smoothed by 0.1 eV, has peaks of 24 at 0.8 eV and 14 at 3.0 eV.", "Light of 589 nm lies above the direct gap, so the index there is the real part of a complex one, which we haven't tested and which can change fast with the wavelength. The mean index rises by 0.6897 from 656 to 486 nm, for an Abbe number of 3.7, which doesn't count, since the crystal absorbs at or near those wavelengths.", "Sunlight (AM1.5G) offers 68.8 mA/cm² above the band gap of 0.31 eV, of which a film 500 nm thick on a mirror, with no reflection at its front, absorbs 62.5 by direct transitions. With only the radiative loss of a perfect absorber with that gap, a film's efficiency would be 5.0%.", "The onsets share the error of HSE06's gap. In our tests on 27 semiconductors to which it gave under 1 eV, HSE06 missed the measured gap by 0.2 eV on average.", "The remaining notes are on the crystal's structure and ground state.", "In r²SCAN+rVV10, a gap as narrow as this crystal's is often half the real one, or less."]}, "run_times": {"this_property": ["HSE06 single point with band energies, 3 runs (12 atoms, 81 k-points): from 27 s (bands at 5 k-points) to 41 s (bands at 8 k-points) on 16 vCPUs (Intel Xeon), summing to 1.7 min.", "r²SCAN+rVV10 single point with independent-particle optics (12 atoms, 120 k-points, 60-point k-mesh for the optics, 100 bands, k·p interpolation between the k-points): 1.8 min on 4 vCPUs (Intel Xeon).", "r²SCAN+rVV10 single point with independent-particle optics (12 atoms, 120 k-points, 1 k-point for the optics, 16 empty bands): 48 s on 4 vCPUs (Intel Xeon).", "Together these used 37 vCPU-minutes."]}}